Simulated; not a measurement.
{"formula": "AgTi2(PO4)3", "space_group": "R-3c", "property": "orbital make-up of the electronic states", "method": {"name": "r²SCAN, with Löwdin's projections of the states", "program": "our DFT code", "known_error": "In our tests on 61 crystals, our DFT code and VASP agreed within 0.05 eV on a centre and 1 point on a share nine times in ten, but another choice of orbitals often changes a share by 10 to 60% of itself, and typically moves a centre by 0.1 eV, or by 0.3 for an early metal's d and 0.7 for a metal's p."}, "notes": ["Our DFT code projects the states on free atoms' orbitals, made orthogonal by Löwdin's method, and our own script averages over energy, so counts and shares are approximate.", "A shell's centre is the mean energy of the middle 80% of its filled states, over all its element's atoms, and its marks are the means around their 10% and 90% points. Its count includes its share of the bonds, so a formally empty shell has one too.", "What a shell has below the lowest energy that is counted, as in the 2s bands of N, O and F, is left out, so its count can be short.", "Energies are from the valence-band top, and states are counted down to −12 eV. A shell may have gaps between its marks, so its centre is a mean and needn't be a level. Weight in a distant band can pull a mark far out, and the centre too.", "The shares of the highest filled and the lowest empty state are means over any states that are degenerate with them. Those within 0.3 eV can differ, since a flatter band nearby can outweigh that state.", "The rest of the states lies in shells that aren't named, such as most elements' outer s, or in no orbital, as between the atoms. Most metals' empty p shells aren't projected on, so their neighbours' counts and shares take in part of that weight.", "The remaining notes are on the crystal's structure and ground state.", "r²SCAN puts Cu's and Ag's filled d levels too high, so such a compound's gap is typically 0.8 to 1.5 eV too narrow, and can close."], "structure": {"cell": {"a": 8.536, "c": 22.074}, "sites": [["Ag", "6b", 0, 0, 0], ["Ti", "12c", 0, 0, 0.1455], ["P", "18e", 0.2859, 0, 0.25], ["O", "36f", 0.0269, 0.1981, 0.1935], ["O", "36f", 0.0285, 0.1935, 0.9098]], "relaxed_in": "r²SCAN", "starting_structure": "a calculated one from the Materials Cloud three-dimensional crystals database, as copied in the data set Massive Atomic Diversity"}, "values": {"filled_shells": {"Ag 4d": {"electrons_per_atom": 9.9, "centre_eV": -0.95, "lower_mark_eV": -2.5, "upper_mark_eV": -0.2}, "Ti 3d": {"electrons_per_atom": 1.9, "centre_eV": -4.8, "lower_mark_eV": -8.0, "upper_mark_eV": -2.1}, "P 3p": {"electrons_per_atom": 1.0, "centre_eV": -6.02, "lower_mark_eV": -7.1, "upper_mark_eV": -3.2}, "O 2p": {"electrons_per_atom": 5.0, "centre_eV": -3.76, "lower_mark_eV": -7.3, "upper_mark_eV": -1.3}}, "shares_within_0.3_eV_of_the_valence_band_top_percent": {"Ag 4d": 66, "O 2p": 31, "Ti 3d": 1, "the rest": 2}, "shares_within_0.3_eV_of_the_conduction_band_bottom_percent": {"Ti 3d": 82, "O 2p": 10, "P 3p": 3, "the rest": 4}, "shares_of_the_highest_filled_state_percent": {"Ag 4d": 57, "O 2p": 41, "the rest": 2}, "shares_of_the_lowest_empty_state_percent": {"Ti 3d": 84, "O 2p": 8, "P 3p": 4, "the rest": 4}}, "ground_state": {"method": "r²SCAN", "program": "our DFT code", "energy_above_hull_meV_per_atom": 0, "magnetic_order": "none"}, "run_times": {"this_property": ["Our DFT code, r²SCAN single point with density of states (36 atoms, 4×4×4 k-mesh, 8×8×8 k-mesh for the density of states): 37 s on 16 vCPUs (AMD EPYC)."]}}